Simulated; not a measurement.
{"formula": "VW4Cr5", "space_group": "P4/mmm", "property": "electric field gradients and quadrupole couplings", "method": {"name": "r²SCAN", "program": "dft", "known_error": "In our tests on 74 crystals, none a known magnet or with a U, 83 quadrupole couplings lay typically 10% from the measured ones, but small ones can be far off, and in four salts with nearly degenerate d orbitals Fe's Mössbauer splittings were mostly 1.6 to 3 times too large."}, "notes": ["The gradients are for atoms at rest. Vzz is the tensor's principal value of largest size. A coupling is the size of eQVzz/h, for the isotope's tabulated quadrupole moment Q (Stone, IAEA, INDC(NDS)-0833, 2021). A site's number counts its element's sites in the structure's order.", "Spin–orbit coupling is left out, which can move the gradients at and beside W. In our tests it moved some heavy elements' by next to nothing, and Bi's in Bi₂Se₃ by over half.", "We haven't compared a gradient at W1 and W2 with measurement, so the known error doesn't cover it.", "The gradients are those of the magnetic state, whose order, uneven filling of the orbitals or slight distortion can give a site a gradient or an asymmetry that the structure's symmetry forbids. Where it makes a site's atoms differ, the largest is given. An NQR line leaves out the hyperfine field of that order, which would split it.", "The remaining notes are on the crystal's structure and ground state.", "r²SCAN puts the magnetic metals Cr, Fe and Co too low in energy beside many of their compounds, so one that has been made can seem unstable, most of all where that element is among its competing phases.", "r²SCAN can give a metal moments that are too large, or that the real one lacks, and can choose the wrong order."], "structure": {"cell": {"a": 3.001, "c": 14.973}, "sites": [["V", "1a", 0, 0, 0], ["W", "2g", 0, 0, 0.1977], ["W", "2g", 0, 0, 0.3993], ["Cr", "1d", 0.5, 0.5, 0.5], ["Cr", "2h", 0.5, 0.5, 0.0972], ["Cr", "2h", 0.5, 0.5, 0.2986]], "relaxed_in": "r²SCAN", "starting_structure": "a calculated one from the Alexandria database"}, "values": {"sites": {"V": {"Vzz_1e21_V_per_m2": -0.79, "asymmetry": 0.0, "Vzz_axis": "along c", "isotope": "51V", "quadrupole_coupling_size_MHz": 0.992, "highest_NQR_line_MHz": 0.213}, "W1": {"Vzz_1e21_V_per_m2": 0.44, "asymmetry": 0.0}, "W2": {"Vzz_1e21_V_per_m2": 1.26, "asymmetry": 0.0}, "Cr1": {"Vzz_1e21_V_per_m2": 0.1, "asymmetry": 0.0, "isotope": "53Cr", "quadrupole_coupling_size_MHz": 0.359, "highest_NQR_line_MHz": 0.18}, "Cr2": {"Vzz_1e21_V_per_m2": -0.11, "asymmetry": 0.0, "isotope": "53Cr", "quadrupole_coupling_size_MHz": 0.408, "highest_NQR_line_MHz": 0.204}, "Cr3": {"Vzz_1e21_V_per_m2": 0.0}}}, "ground_state": {"method": "r²SCAN", "program": "dft", "energy_above_hull_meV_per_atom": 147, "magnetic_order": "ferrimagnetic"}, "notes_on_the_results": {"notes": ["By Löwdin's projections, V's d orbitals hold 3.87 electrons, and dxy + dx²−y² − (dxz + dyz)/2 − dz² is −0.02, with z along the axis of Vzz. These counts move charge from anions to cations, so they compare only between sites with like neighbours, and to about 0.03 electron. A positive imbalance makes Vzz more positive, but uneven p orbitals, which aren't counted, often outweigh it.", "At Cr3, Vzz is under 0.005 in size, and is counted as zero.", "At W1, W2, Cr1 and Cr2, a coarser mesh of k-points may change the gradient by up to a quarter, or by 0.04 × 10²¹ V/m² where it is small."]}, "run_times": {"this_property": ["r²SCAN single point with electric field gradients, 2 runs (10 atoms, spin-polarised): 64 s (1,350 k-points) and 74 s (2,888 k-points) on 16 vCPUs (AMD EPYC).", "r²SCAN single point (10 atoms, 676 k-points, spin-polarised): 97 s on 4 vCPUs (AMD EPYC).", "Together these used 43 vCPU-minutes."]}}